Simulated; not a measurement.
{"formula": "TiSe2", "space_group": "P-3m1", "property": "optical response and colour of a metal", "method": {"name": "r²SCAN+rVV10", "program": "dft", "known_error": "In our tests on 21 metals, its reflectance near 633 nm missed the measured one by 4 percentage points in the median, but by 19 to 28 in copper, TiN and AuAl₂, and in an earlier test by 38 in VN."}, "notes": ["The spectrum is that of independent particles, without local fields or spin–orbit coupling. The free electrons' damping isn't calculated, but taken as 0.1 eV. The transitions between bands are smeared by 0.1 eV, and their lifetimes, which would smooth peaks and dips, are left out.", "A reflectance is a flat surface's at normal incidence, and the colour is that of its mirror reflection in daylight. They and ε are means over polarisations. The film is free-standing and has that mean ε, and the sunlight is AM1.5G. The sphere is far smaller than the wavelength, and a value for a range is a mean over photon energy. The dip is the lowest clear local minimum from 390 to 750 nm, and its place is only rough.", "Local fields would change ε most for light polarised perpendicular to its layers.", "The lowest plasmon is taken as the first energy at which ε₁ rises through zero with an ε₂ under 2, or under 5 if that zero is sharp. The strongest peak of energy loss can lie far higher."], "caution": "Some of these results are doubtful; see the notes after them.", "structure": {"cell": {"a": 3.543, "c": 6.083}, "sites": [["Ti", "1a", 0, 0, 0], ["Se", "2d", "1/3", "2/3", 0.2501]], "relaxed_in": "r²SCAN+rVV10", "starting_structure": "a guess, made by putting other elements into another crystal's structure, and relaxing or resizing it with learned potentials"}, "values": {"unscreened_plasma_energy_of_free_electrons_eV": 1.64, "least_unscreened_plasma_energy_over_polarisations_eV": 0.6, "polarisation_of_plasmon_and_onset": "across c", "lowest_plasmon_eV": 7.0, "interband_onset_eV": null, "reflectance_percent": {"450 nm": 30, "550 nm": 34, "633 nm": 50, "650 nm": 51}, "permittivity_at_633_nm": {"ε1": -2.5, "ε2": 11}, "dip_in_reflectance": {"wavelength_nm": 490, "reflectance_percent": 24}, "interband_ε2": {"0.5 eV": 3.1, "0.75 eV": 13, "1 eV": 14, "1.25 eV": 17, "1.5 eV": 23, "2 eV": 9.3, "3 eV": 6.7, "5 eV": 7.8}, "plasmonic_quality_−ε1/ε2_at_633_nm": 0.24, "colour_CIELAB": {"L*": 66, "a*": 14, "b*": 10, "C*": 18}, "sunlight_absorbed_by_an_opaque_piece_percent": 58, "daylight_through_a_10_nm_film_percent": 54, "width_of_hyperbolic_range_eV": 0.01, "absorption_of_a_small_sphere_in_water_um2_per_um3": {"400 to 700 nm": 15, "700 to 1350 nm": 4.1}, "mean_interband_ε2_from_800_to_2500_nm": 15}, "measured": ["The measured band gap is 0.074 eV, an indirect gap, above the charge-density-wave transition, at 300 K, by angle-resolved photoemission, on a single crystal, taken here to be of the form with space group P-3m1 (Watson et al., arXiv:1808.07141, 2018).", "A measured gap includes the effects of vibrations and of spin–orbit coupling, which usually narrow it, and an optical one is lower again by the exciton's binding. Where the gap is indirect, a value that isn't said to be direct or indirect may be the lowest direct gap.", "Measured: plasma energy 0.992 eV (single crystal, in the basal plane, 300 K, Drude-Lorentz fit to infrared reflectance)."], "ground_state": {"method": "r²SCAN+rVV10", "program": "dft", "energy_above_hull_meV_per_atom": 0, "magnetic_order": "none"}, "notes_on_the_results": {"notes": ["A gap has been measured in this crystal, though the bands that are used here have none. So it may really be no metal, and the results hold only for the calculated state.", "The free electrons' plasma energy is 1.64 eV (2.0 across c and 0.6 along c). The plasmon is given for light polarised across c, where the crystal conducts best. That polarisation's ε₁ first rises through zero at 0.37 eV, but with an ε₂ of 7.9 that is too damped to count as a plasmon. The lowest zero that is sharp, or has little loss, is the plasmon at 7.00 eV. By axis, the lowest plasmons are: 7.00 eV (a zero at 0.37 eV is too damped) across c and 6.91 eV (a zero at 0.12 eV is too damped) along c.", "Up to 8 eV, the mean ε₂ of the transitions between bands has local peaks of 23 at 1.5 eV and 12 at 4.0 eV. For light polarised across c, the ε₂ of the transitions between bands is already over 1 at 0.3 eV, the lowest energy that is looked at, so no onset is given. A clear window, in which it stays under 1 just above the plasmon, is looked for only where the plasmon lies under 5 eV.", "At 633 nm, by axis, ε is −7.2 + 13i across c and 6.8 + 5.9i along c. Depending on the polarisation, it reflects 60% across c and 28% along c, a contrast of 32 points.", "Between 0.5 and 5 eV, a small sphere of it in water absorbs with its most prominent peak at 2.24 eV, where its cross-section for each volume is 25 μm² per μm³ and ε is −1.2 + 6.4i for the polarisation that absorbs most. By 5 eV that cross-section has risen further, to 67. The sphere's plasmon needs ε₁ near −3.5 and a small ε₂.", "From 1.70 eV to 2.30 eV, ε₁ is negative for one polarisation and positive for another, and that is the widest of several such stretches. But to count as hyperbolic it has to be larger in size than ε₂ in both, and no such range is 0.05 eV wide. Within that stretch it comes nearest at 1.96 eV, where ε is −7.2 + 13i across c and 6.8 + 5.9i along c.", "The remaining notes are on the crystal's structure and ground state.", "The crystal's relaxation began in space group P-3m1 with 9 atoms in the primitive cell, and ended within 0.03 Å of a smaller cell in that group.", "Only estimates put some other structures of this formula higher, so one may still be lower. They rest on stored DFT results in the DFT code's r²SCAN, shifted by a fit to the scale of the DFT code's r²SCAN+rVV10. Only the shift depends on structures that a learned potential relaxed."]}, "run_times": {"this_property": ["r²SCAN+rVV10 single point with independent-particle optics (3 atoms, 1,029 k-points, 25 empty bands): 8.8 min on 4 vCPUs (AMD EPYC)."]}}